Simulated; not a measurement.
{"formula": "MoCr2MnAl2", "space_group": "P4mm", "property": "surface energy and work function", "of": {"face": "(1 0 0)", "terminations": ["MoCrAl, with CrMnAl at 1.54 Å beneath it as cut", "CrMnAl, with MoCrAl at 1.54 Å beneath it as cut"]}, "method": {"name": "r²SCAN on a slab", "program": "dft", "known_error": "In our r²SCAN tests on four faces of Fe and Ni, work functions were 0.25 to 1.0 eV too low, and Fe's mean surface energy matched measurement; other magnets' are untested."}, "notes": ["The slab was started in the crystal's magnetic order, and no other was tried at the face.", "The surface stress is rough: in our test on one face of a metal, it went from 0.8 to 1.9 N/m with the mesh and the thickness.", "The moments are sizes, for each element's outermost atoms, however deep those lie. Each is within a sphere whose radius is about 0.4 of its atom's shortest bond, so a change in that bond at the face changes the value by that alone.", "The cut breaks 14.7 Cr–Al (2.67 to 2.70 Å), 7.4 Al–Al (3.08 Å), 7.4 Cr–Cr (2.53 Å), 7.4 Mn–Al (2.61 Å), 7.4 Mo–Al (2.68 Å), 7.4 Mo–Mn (2.59 Å) and 3.7 Mo–Mo (3.08 Å) bonds per nm², for the two new faces together.", "The slab's two sides differ, so its energy and stress are their means, and any pair of numbers is in the order of the terminations.", "The slab is bare and stoichiometric. A learned potential (PET-OMat) chose its cut and starting positions, from which r²SCAN relaxed it, with its middle held. A reconstruction may have been missed, and no other thickness was tried.", "The remaining notes are on the crystal's structure and ground state.", "r²SCAN puts the magnetic metals Cr, Fe and Co too low in energy beside many of their compounds, so one that has been made can seem unstable, most of all where that element is among its competing phases.", "r²SCAN can give a metal moments that are too large, or that the real one lacks, and can choose the wrong order.", "r²SCAN's large moments on Cr made several metals' volumes over 5% too large in our tests."], "structure": {"cell": {"a": 3.082, "c": 8.827}, "sites": [["Mo", "1a", 0, 0, 0], ["Cr", "1a", 0, 0, 0.3576], ["Cr", "1b", 0.5, 0.5, 0.5041], ["Mn", "1b", 0.5, 0.5, 0.8421], ["Al", "1a", 0, 0, 0.6786], ["Al", "1b", 0.5, 0.5, 0.1768]], "relaxed_in": "r²SCAN", "starting_structure": "a calculated one, made by putting other elements into a structure from the Materials Project or the Crystallography Open Database and relaxing it with the learned potential PET-OMat", "slab": {"atoms": 24, "thickness_A": 12.3, "surface_cell": {"a": 3.08, "b": 8.83, "gamma": 90.0}}}, "values": {"mean_surface_energy_J_per_m2": 2.15, "work_function_eV": [3.88, 3.78], "mean_tensile_surface_stress_averaged_over_directions_N_per_m": 1.5, "outer_atoms_move_out_from_slab_middle_A": [{"Mo": -0.06, "Cr": 0.07, "Al": -0.05}, {"Cr": 0.04, "Mn": 0.05, "Al": -0.08}], "moment_within_spheres_of_topmost_atoms_μB": [{"Mo": 1.33, "Cr": 3.6, "Mn": 2.37}, {"Mo": 0.91, "Cr": 3.43, "Mn": 3.74}], "their_moment_within_spheres_in_the_crystal_μB": [{"Mo": 0.83, "Cr": 2.73, "Mn": 2.67}, {"Mo": 0.83, "Cr": 2.46, "Mn": 2.67}]}, "ground_state": {"method": "r²SCAN", "program": "dft", "energy_above_hull_meV_per_atom": 96, "magnetic_order": "ferrimagnetic"}, "notes_on_the_results": {"notes": ["Another cut of this face gives 2.22 J/m²."]}, "run_times": {"this_property": ["The learned potential PET-OMat, first guess at the structure, which DFT may not use (6 atoms): 9 s on 4 vCPUs (AMD EPYC).", "The learned potential PET-OMat, screening and relaxations of candidate slabs, 3 runs (at most 96 atoms): from 47 s (1 face) to 2.8 min (14 faces) on 16 vCPUs (AMD EPYC), summing to 4.5 min.", "r²SCAN relaxation in a fixed cell, 6 runs (spin-polarised, cell with vacuum): from 51 s (12 atoms, 144 k-points, 4 steps) to 58 min (48 atoms, 36 k-points, 5 steps) on 16 vCPUs (AMD EPYC), summing to 1.9 h.", "r²SCAN single point, 11 runs (spin-polarised): from 38 s (12 atoms, 324 k-points, cell with vacuum) to 41 min (48 atoms, 72 k-points, cell with vacuum) on 16 vCPUs, summing to 87 min.", "Together these used 56 vCPU-hours.", "These runs were for 6 cuts of its faces together."]}}